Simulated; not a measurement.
{"defect": "a vacancy of O", "passivant": "2 F", "place": "2.5 Å into the amorphous SiO₂ from interface 1, the Ga face, (0001), of GaN under SiO₂", "stack": "SiO₂ on the polar faces of GaN", "series": ["the passivants of one O vacancy (at O263, a vacancy of O) in a stack of SiO₂ on the polar faces of GaN, by the passivant", "2 F at the O vacancy of amorphous SiO₂ in a stack of SiO₂ on the polar faces of GaN, by its depth at interface 1, the Ga face, (0001), of GaN under SiO₂"], "model": "The clean cell has 266 atoms and is 11.5 × 11.5 Å in the plane. It repeats 12 Å of GaN and 13 Å of amorphous SiO₂, with no vacuum. In the plane the GaN has r²SCAN's lattice constant (a = 3.184 Å). The film is one small, fully bonded network of about 2.3 g/cm³, which stands in for the glass. Interface 1 has 12 Ga–O bonds to the film. Interface 2 has seven N–Si and four N–Ga bonds to the film, with four Ga atoms in the film beside it. Both faces' bonding was chosen by counting electrons, to fill every bond and to offset the crystal's polarisation. The cell has one threefold Ga atom and three threefold O atoms. The cell is one of 48 networks that were annealed by switching bonds under a model of springs, with six H atoms on chosen sorts of site. The learned potential PET-MAD relaxed the lowest, and r²SCAN chose among eight for a low energy, a clean gap, a small field in the channel and a usual density. The cell was aged until 47 anneals and pushes with PET-MAD proposed nothing that r²SCAN put 0.01 eV lower. r²SCAN then relaxed its atoms and its period. A real interface has many local structures, and this is only one.", "method": "Plane-wave PAW DFT in our DFT code, with waves that fade out about a cutoff of 510 eV and end at 561, the one k-point (¼, ¼, ¼) and 0.01 eV of Gaussian smearing. The meta-GGA r²SCAN and the screened hybrid HSE06 each relaxed all the atoms, at a fixed lattice. The learned potential PET-MAD, which knows no charge, relaxed 48 starts of the bare defect and 54 with the passivant, and proposed their forms. Rough neutral single points, and then the relaxed states' orbitals, suggested which charges could be stable with the Fermi level between about -1.0 and 4.8 eV on HSE06's scale below. No charge past ±4 was tried, nor past ±2 in a cell that differs from the clean one only by an O atom or an added H. r²SCAN relaxed the likeliest forms, and any that were built by rule, with the charge +2, +1 or 0 when bare and +4, +3, +2, +1 or 0 with the passivant. In each charge that the bare defect or the passivated one held, it also relaxed any new form among the lowest two that another learned potential found from those forms and 32 or more distortions. For the bare and the passivated defect that search had two rounds, whose starts and forms are counted together, repeats included. The second had more and other distortions, and handed up to twice as many forms to r²SCAN. HSE06 relaxed the lowest of them, and further starts. Each charge's lowest state was then solved again with a free spin and a search for lower electronic states. A charge counts only if it stays at the defect, and its periodic images are removed by this study's own solution of Komsa and Pasquarello's model for layered dielectrics. The single points are only of the charges that HSE06 holds. So small a cell can't show a shallow level. A layer's band edges are calculated apart, in the same functional on a k-mesh, and lined up by the potential at its inner atoms. They are the bulk material's, and lack a thin layer's confinement, though a monolayer's are those of the lone sheet. A crystal's have r²SCAN's shift from spin–orbit coupling, which nothing else has, and a glass's lie in the tails of its bands. No energy has vibrations or temperature.", "known_errors": "Against 10 measured activation energies of H₂'s reaction with dangling bonds and of the H's loss, with zero-point terms, HSE06 was 0.35 eV off on average (16% of their size). That missed our marks, but beat predicting no change between like cases. The others' mean misses were: HISS 0.36 eV (17%), r²SCAN 0.39 eV (18%). At the Si and Ge of a channel, its barriers counted from H₂ in the gas were on average 0.33 eV too low (21%), and its energies to free an H atom 0.48 eV too high (18%). Some of the measured barriers count from H₂ dissolved in the oxide, which could move that first error by 0.1 eV (6%) either way. Those are all in Si, SiGe, SiC or SiO₂, and no other material's, passivant's or step's energy was checked. r²SCAN's anharmonic X–H stretches were on average 2.6% from 12 measured ones, some of them on free surfaces. That failed our check, as it did no better between like cases than predicting no change. Against 10 measured levels of dangling bonds at Si and SiC under SiO₂, HSE06 was 0.58 eV off on average (28% of the gap). That failed our check, as it did no better between like cases than predicting no change. On Si its +1/0 levels were on average 0.31 eV too low (28%), and its 0/−1 levels 0.13 eV too high (12%). On SiC those of a C adatom over a second-layer C, which may not be the measured centre, were 2.01 eV too high (62%). On the hollow site, which was tried afterwards, its +1/0 level was 0.43 eV too low (13%), and its 0/−1 level 0.92 eV too high (28%). Against 46 measured levels of main-group defects in bulk crystals, placed in the middle of such stacks' channels, HSE06 gave a value for 43, and was 0.13 eV off on average (7% of the gap). That missed our marks, but beat predicting no change between like cases. Against 24 measured levels of transition metals placed likewise, HSE06 was 0.18 eV off on average (13% of the gap). That passed our check. Against 9 measured levels in insulators, which are less surely assigned, HSE06 gave a value for 7, and was 0.54 eV off on average (8% of the insulator's calculated gap), mostly too low. That missed our marks, but beat predicting no change between like cases. Against 36 measured valence offsets at insulators, HSE06 was 0.73 eV off on average (36% of their size), mostly too low. That missed our marks, but beat predicting no change between like cases. HSE06's isotropic hyperfine couplings were a median of 22% from 9 measured ones. That missed our marks, but beat predicting no change between like cases. This stack's HSE06 barrier for holes from GaN into amorphous SiO₂, at its (0001) face, is 1.16 eV (53%) under the median of 4 laboratories' measurements, which span 1.4 eV. This stack's HSE06 barrier for holes from GaN into amorphous SiO₂, at its (000-1) face, is 1.60 eV (60%) under the median of 2 laboratories' measurements, which span 1.1 eV. This stack's HSE06 barrier for electrons from GaN into amorphous SiO₂, at its (0001) face, is 0.31 eV (11%) over one laboratory's measurement. This stack's HSE06 barrier for electrons from GaN into amorphous SiO₂, at its (000-1) face, is 1.10 eV (52%) over one laboratory's measurement. A 4×4 k-mesh moved r²SCAN's formation energies of seven defects by up to 0.03 eV (about 1%) in a stack on Si that is 12 Å wide, and a Si vacancy's by 0.18 eV (about 5%) in one of 11 Å. The search for forms had one round unless the method says two, and it can miss a lower one, above all in a glass. After one round, a harder search put some charge over 0.1 eV lower in r²SCAN in 18 of 70 random defects, by 0.55 eV on average (19% of those formation energies) and up to 1.3. After two, a third round did so in 8 of 50 others, by 0.47 eV on average (23% of those formation energies) and up to 1.0. A state with fewer than two unpaired electrons had our DFT code's light search for lower electronic states, and its standard one lowered none of 180 such states. In 139 defects, VASP's r²SCAN levels on the same structures differed by 0.02 eV on average (0.8% of the first layer's HSE06 gap). In 73 cases drawn at random, a wider search from another seed found a passivated form over 0.1 eV lower in r²SCAN for 21, by up to 3.44 eV (74% of its binding energy). In 69 cases, VASP's r²SCAN binding energy on the same structures differed by 0.03 eV on average (0.5%).", "notes": ["The lone interstitial: In HSE06's charge −1 it brings the new bonds Ga157–O213 and Si186–F267. Charge +1 is lower in part of the gap, with holes in a new bond between two of the stack's anions beside the F.", "Bare: In HSE06's charge +2 one of the stack's own H atoms has left its bond (Ga141–H155), which makes another defect. Its energy and levels include that reaction.", "Bare: The defect may have further levels in its own layer's wider gap, since a charge whose orbital lies in the bands of GaN can't be kept on it here.", "With the passivant: Other charges were tried only in r²SCAN, which gave none that HSE06 took up. This cell can't show a shallow level.", "With the passivant: The defect may have further levels in its own layer's wider gap, since a charge whose orbital lies in the bands of GaN can't be kept on it here."], "conventions": "Edges, levels and orbitals count from each functional's own valence edge of GaN, where that layer comes nearest to the bare defect, though a lone interstitial inside that layer counts from the edge at its own place. A built-in field makes that edge vary with depth, which moves any energy that changes the charge. A binding energy is what it takes to remove the passivant, and a reaction energy is negative where passivation gives energy off. An energy at an edge or at mid-gap has the Fermi level there in GaN, and each defect in its lowest held charge. Atoms keep their numbers in the clean stack, added ones follow those, and z runs across the layers. Each near atom is at its periodic image nearest the defect, so a bond may cross the cell's edge. An IAO charge is an atom's charge in our DFT code's intrinsic atomic orbitals.", "band_edges_eV": {"HSE06": {"GaN": {"valence": 0.0, "conduction": 3.21}, "amorphous SiO₂": {"valence": -1.05, "conduction": 6.42}}, "HISS": {"GaN": {"valence": 0.0, "conduction": 4.06}, "amorphous SiO₂": {"valence": -1.33, "conduction": 7.21}}, "TASK": {"GaN": {"valence": 0.0, "conduction": 3.11}, "amorphous SiO₂": {"valence": -0.93, "conduction": 7.57}}, "r²SCAN": {"GaN": {"valence": 0.0, "conduction": 2.36}, "amorphous SiO₂": {"valence": -0.76, "conduction": 5.6}}, "G₀W₀ from HSE06, in the bulk crystal, on HSE06's scale, with no like correction to the defect's levels": {"known_error": "G₀W₀'s edges aren't shown to be better than the hybrids'. It has no vertex terms or vibrations, its gap of Si is 1.41 eV, or 26% over the 1.12 measured at room temperature, and a start from r²SCAN made seven crystals' gaps 6 to 15% narrower.", "GaN": {"valence": -0.8, "conduction": 3.11}}}, "binding_energy_eV": {"against 2 free F atoms": {"with both in charge 0": {"HSE06": 10.43, "HISS": 10.73, "r²SCAN": 10.93}, "at the valence edge": {"HSE06": 7.08, "HISS": 6.5, "r²SCAN": 8.77}, "at mid-gap": {"HSE06": 10.29, "HISS": 10.55, "r²SCAN": 10.93}, "at the conduction edge": {"HSE06": 10.43, "HISS": 10.73, "r²SCAN": 10.93}}, "against 2 separate atoms of interstitial F, as found at one place 4.2 Å into the amorphous SiO₂": {"at the valence edge, with that as the fluoride ion": {"HSE06": 5.21, "r²SCAN": 5.18}, "at mid-gap, with that as the fluoride ion": {"HSE06": 5.21, "r²SCAN": 4.98}, "at the conduction edge, with that as the fluoride ion": {"HSE06": 2.13, "r²SCAN": 2.61}, "at the valence edge, with that in its lowest charge, which in HSE06 is +1": {"HSE06": 2.45, "r²SCAN": 4.13}}}, "reaction_energy_at_mid-gap_eV": {"exchanging atoms with F₂ molecules": {"HSE06": -8.74, "HISS": -9.26, "r²SCAN": -9.22}, "from 2 HF, giving off H₂": {"HSE06": -2.93, "HISS": -3.17, "r²SCAN": -3.59}}, "effect on the gap of GaN": {"bare, it has a deep level in the gap; with the passivant, it is neutral across the gap": ["HSE06", "HISS", "r²SCAN"]}, "lowest_held_charges_as_the_Fermi_level_rises_through_that_gap": {"bare": {"HSE06": ["+2", "0"], "HISS": ["+2", "0"], "TASK": ["+2", "0"], "r²SCAN": ["+2", "0"]}, "passivated": {"HSE06": ["0"], "HISS": ["0"], "r²SCAN": ["0"]}}, "charge_transition_levels_eV": {"bare": {"+2/+1, which are never the lowest together in HSE06": {"HSE06": 2.52, "HISS": 2.94, "TASK": 2.04, "r²SCAN": 1.81}, "+2/0": {"HSE06": 1.67, "HISS": 2.12, "TASK": 1.27, "r²SCAN": 1.08}, "+1/0, which are never the lowest together in HSE06": {"HSE06": 0.82, "HISS": 1.3, "TASK": 0.5, "r²SCAN": 0.35}}, "passivated": "No deep level was found."}, "agreement_of_the_functionals": {"spread_of_the_binding_energy_at_mid-gap": "0.64 eV, or 6% of HSE06's binding energy", "all_give_the_reaction_with_the_elements_one_sign": true, "all_give_one_effect_on_the_gap": true}, "bare_at_mid-gap_in_HSE06": [{"charge": "+2", "net_spin_moment_mu_B": 0, "atoms": [{"atom": "Si181", "bonds_angstrom": {"O264": 1.557, "O245": 1.558, "O265": 1.561}, "bond_angles_degrees": [119.0, 119.5, 121.4], "iao_charge": 1.91, "iao_charge_in_the_clean_stack": 1.84}, {"atom": "Si178", "bonds_angstrom": {"H155": 1.48, "O223": 1.619, "O154": 1.622, "O219": 1.633}, "bond_angles_degrees": [108.0, 108.3, 108.7, 108.9, 111.3, 111.6], "iao_charge": 1.56, "iao_charge_in_the_clean_stack": 1.82}, {"atom": "Ga136", "bonds_angstrom": {"N129": 1.867, "N121": 1.899, "N122": 1.899}, "bond_angles_degrees": [114.9, 117.3, 118.7], "iao_charge": 0.97, "iao_charge_in_the_clean_stack": 0.96}, {"atom": "O153", "bonds_angstrom": {"Si185": 1.628, "Ga150": 1.85}, "bond_angles_degrees": [115.6], "iao_charge": -0.86, "iao_charge_in_the_clean_stack": -0.81}, {"atom": "Ga141", "bonds_angstrom": {"N125": 1.849, "N123": 1.856, "N126": 1.871}, "bond_angles_degrees": [116.7, 117.3, 118.5], "iao_charge": 0.96, "iao_charge_in_the_clean_stack": 0.65}, {"atom": "H155", "bonds_angstrom": {"Si178": 1.48}, "iao_charge": -0.2, "iao_charge_in_the_clean_stack": -0.09}], "distances_across_the_defect_angstrom": {"Si181–Si178": 4.31}, "new_bonds_angstrom": {"H155–Si178": 1.48}, "broken_bonds_angstrom": {"Ga136–O153": 2.94, "Ga141–H155": 3.54}, "largest_move_of_a_host_atom_angstrom": {"within 5 Å": 1.88, "beyond": 0.54}, "included_correction_for_periodic_images_eV": 0.48}], "passivated_in_HSE06": [{"charge": "0", "net_spin_moment_mu_B": 0, "atoms": [{"atom": "F267", "bonds_angstrom": {"Si181": 1.587}, "iao_charge": -0.54}, {"atom": "F268", "bonds_angstrom": {"Si178": 1.588}, "iao_charge": -0.55}, {"atom": "Si181", "bonds_angstrom": {"F267": 1.587, "O264": 1.605, "O265": 1.611, "O245": 1.618}, "bond_angles_degrees": [103.8, 108.5, 108.8, 110.9, 111.5, 113.0], "iao_charge": 1.9, "iao_charge_in_the_clean_stack": 1.84}, {"atom": "Si178", "bonds_angstrom": {"F268": 1.588, "O154": 1.598, "O219": 1.616, "O223": 1.617}, "bond_angles_degrees": [103.9, 107.7, 108.5, 108.7, 113.1, 114.2], "iao_charge": 1.87, "iao_charge_in_the_clean_stack": 1.82}], "distances_across_the_defect_angstrom": {"Si181–Si178": 4.01}, "new_bonds_angstrom": {"Si178–F268": 1.59, "Si181–F267": 1.59}, "largest_move_of_a_host_atom_angstrom": {"within 5 Å": 0.9, "beyond": 0.06}, "included_correction_for_periodic_images_eV": 0.0, "near_atoms_angstrom": {"Si178": [-0.89, -0.86, -0.02], "F267": [1.12, 1.02, -0.01], "O154": [-1.08, 0.06, -1.32], "O223": [-1.07, -0.05, 1.36], "O219": [0.5, -1.67, 0.02], "F268": [-2.07, -1.93, 0.01], "Si181": [2.24, 1.41, 1.05], "O264": [1.66, 1.11, 2.52], "Si203": [-2.12, -0.09, 2.58], "H155": [-0.87, -2.88, -1.71], "O265": [3.56, 0.54, 0.76], "O245": [2.46, 3.0, 0.81], "O235": [-3.6, 0.18, 1.93], "O218": [-2.07, -1.52, 3.35], "O261": [3.62, 1.59, -1.52], "O259": [0.22, -4.29, 0.35], "O151": [1.85, 3.8, -1.74], "Si191": [1.92, 4.19, -0.14], "O260": [-4.53, -2.91, 0.29], "O152": [-3.48, -3.71, -1.92], "Si201": [-4.49, -4.17, -0.72]}}], "higher_forms_with_the_passivant": {"charge 0": {"r²SCAN": [{"eV_higher": 0.47, "net_spin_moment_mu_B": 0, "new_bonds_angstrom": {"Ga149–F268": 1.77, "Si178–F267": 1.78, "Si181–F267": 1.71}, "broken_bonds_angstrom": {"Ga136–O153": 2.75, "Ga149–O152": 3.28}}, {"eV_higher": 0.66, "net_spin_moment_mu_B": 0, "new_bonds_angstrom": {"Si178–F268": 1.61, "Si181–F267": 1.59}}]}}, "charges_tried_and_not_held_with_the_passivant": {"r²SCAN": {"+4": "a hole lay in the stack's own filled states, wholly or in part", "+3": "a hole lay in the stack's own filled states, wholly or in part", "+2": "a hole lay in the stack's own filled states, wholly or in part", "+1": "a hole lay in the stack's own filled states, wholly or in part"}}, "run_times": ["r²SCAN relaxation in our DFT code, 45 runs (265 to 267 atoms): 59 to 2,345 s each on 16 vCPUs (AMD EPYC, Intel Xeon, Intel Xeon 6975P-C, Intel Xeon Platinum 8259CL).", "search of the defect's forms with the learned potential PET-MAD, 6 runs (265 to 267 atoms): 189 to 628 s each on 16 vCPUs (AMD EPYC, Intel Xeon).", "r²SCAN single point with a search for lower states in our DFT code, 6 runs (265 to 267 atoms): 203 to 795 s each on 16 vCPUs (AMD EPYC, Intel Xeon).", "r²SCAN rough single points on the proposed forms in our DFT code, 16 runs (265 to 267 atoms): 98 to 422 s each on 16 vCPUs (AMD EPYC, AMD EPYC 9755, Intel Xeon, Intel Xeon 6975P-C).", "relaxations with a learned potential, and not DFT, 12 runs (265 to 267 atoms): 7 to 15 s each on one shared H100.", "HSE06 relaxation in our DFT code, 6 runs (265 to 267 atoms): 371 to 1,480 s each on 16 vCPUs (AMD EPYC, Intel Xeon).", "HSE06 single point with a search for lower states in our DFT code, 2 runs (265 to 266 atoms): 41 to 45 s each on one H200.", "HSE06 relaxation in our DFT code, 2 runs (265 to 267 atoms): 435 to 826 s each on 32 vCPUs (AMD EPYC).", "HSE06 single point with a search for lower states in our DFT code, 5 runs (265 to 267 atoms): 870 to 1,416 s each on 32 vCPUs (AMD EPYC, Intel Xeon).", "HISS single point with a search for lower states in our DFT code, 2 runs (265 atoms): 1,234 to 3,533 s each on 32 vCPUs (Intel Xeon).", "HISS single point with a search for lower states in our DFT code, 2 runs (265 to 266 atoms): 55 to 93 s each on one H200.", "TASK single point with a search for lower states in our DFT code, 4 runs (265 to 266 atoms): 142 to 597 s each on 16 vCPUs (AMD EPYC, Intel Xeon).", "r²SCAN relaxation in our DFT code, 14 runs (267 atoms): 11 to 45 s each on one H100.", "r²SCAN single point with a search for lower states in our DFT code (267 atoms): 14 s on one H100.", "HSE06 relaxation in our DFT code (267 atoms): 28 s on one H100.", "HSE06 single point with a search for lower states in our DFT code (267 atoms): 40 s on one H100.", "HISS single point with a search for lower states in our DFT code (267 atoms): 56 s on one H100."]}